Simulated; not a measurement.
{"fragment": "CCN", "formula": "C2N", "face": "Al₃Sc(111)", "about": "Part of a survey of atoms and small clusters of C, B, Si and P, some with N or O, which a precursor or co-reactant might leave in the thermal atomic layer deposition of Al3Sc on itself. The slab was cut from the crystal at rev-vdW-DF2's lattice (a = 4.094 Å), and is 7.3 Å thick, with its lowest 50% of atoms held and Al and Sc outermost. In rev-vdW-DF2 it had the lowest surface energy of 9 endings of 5 low-index faces that aren't polar, each in its smallest cell, at chemical potentials midway between those of the film's equilibria with its two neighbouring solids. In rev-vdW-DF2's tests of this slab with Cl, CO and an adatom, a finer k-mesh than the energies' moved an energy of adsorption by up to 0.03 eV (2.3%), a wider cell (where the site was the same) by 0.04 eV (2.8%), and more held layers by 0.11 eV (7.6%), where the percentages are of those energies' mean size.", "method": "Plane-wave PAW DFT. rev-vdW-DF2 made the structures and vibrations, from starts that learned potentials proposed, and r²SCAN+rVV10, optB88-vdW and RPBE are single points on those structures. optB88-vdW is close kin to rev-vdW-DF2, so their agreement shows little, and RPBE has no dispersion, so it binds large fragments too weakly. A star marks what is adsorbed. Each fragment is alone in its cell on a clean face, where a film that grows is crowded and rough. Energies are electronic, with no zero-point energy unless they say so. The slab is Al48Sc16, with its lowest 32 atoms held, in a cell of 1.16 nm² by 22.5 Å, with a dipole correction. Its k-mesh is 2×2 shifted for structures and 3×3 shifted for energies, which are extrapolated from a Gaussian smearing of 0.2 eV. Each energy had a search for lower electronic states. rev-vdW-DF2's also tested for a magnet, and the other methods have spin only where it found one. Free molecules and solids were relaxed in rev-vdW-DF2 too, in cells and meshes of their own, and each method has one cutoff for them and the slab. Atoms count as bonded within 1.22 times the sum of their covalent radii plus 0.1 Å, and hollows of different stacking aren't told apart. Wavenumbers are with the slab held still, so by the reduced mass the stretch of a bond to one of its atoms is too low, by up to about half where that atom is much the lighter.", "search": "The learned potential PET-MAD relaxed 112 starts, which were made by docking it at random sites. It then tried 64 changes to the lowest. Another learned potential relaxed 144 more starts. DFT relaxed 5 of the proposed structures.", "known_errors": ["Against 9 binding energies of H, O and small molecules on Ru, Rh and Ir, derived from measurements, the mean absolute error was 0.33 eV (29% of the mean size) in rev-vdW-DF2, 0.49 (43%) in r²SCAN+rVV10, 0.33 (29%) in optB88-vdW and 0.29 (25%) in RPBE. In rev-vdW-DF2, all of them were too strong. RPBE's error is mostly that of NH₃ and two alkanes, which it binds too weakly or not at all. In rev-vdW-DF2, 7 differences between them of over 0.2 eV (0.61 on average) were 25% off, and 100% had the right sign. So rev-vdW-DF2 missed our pass mark (0.2 eV and 25%, with differences under 50% off and 85% right in sign). Trends between faces are barely tested. No measured case had a halogen, a precursor or a large ligand, or was on Mo or a compound.", "No measured case had B, Si, P, a bare cluster or a C–C scission, and the error in an energy of formation grows with each atom.", "A random 75 early fragments were searched again, about three times as hard and from another seed. In rev-vdW-DF2 that found a state over 0.1 eV lower (3% of a mean formation energy) in 6 of them, by at most 0.8 eV. The larger ones among them had had about 50 to 65 starts on PET-MAD, where later ones have 112."], "first_starts_that_became_something_else_on_PET-MAD": {"cyclo[CCN]*": 1}, "formation_energy_eV": {"reaction": "2 CH4(g) + NH3(g) → CCN* + 5.5 H2(g)", "rev-vdW-DF2": 3.26, "r²SCAN+rVV10": 3.63, "optB88-vdW": 3.07, "RPBE": 4.14, "range": "1.07 eV, 30% of their mean size (0.56 eV without RPBE)", "signs": "agree"}, "in_rev-vdW-DF2": {"bonded": "C to 2 Al and 1 Sc; C to 1 Al; N to 1 Al and 1 Sc", "bonds_to_the_slab_Å": {"C1–Al(s)": [2.08, 2.12], "C1–Sc(s)": [2.28], "C2–Al(s)": [2.26], "N3–Al(s)": [1.99], "N3–Sc(s)": [2.23]}, "own_bonds_Å": {"C1–C2": 1.31, "C2–N3": 1.26}, "bader_charge_e": -2.4, "bader_charges_e": {"C1": -1.07, "C2": 0.23, "N3": -1.56}, "work_function_eV": {"clean": 4.43, "with_it": 4.56}, "d_band_centre_of_the_bonded_atoms_when_clean_eV": 1.95, "largest_move_of_a_slab_atom_Å": 0.56, "wavenumbers_cm-1": "216 259 315 340 368 529 546 1176 1742", "poses_and_their_eV_above_it_on_the_structures_mesh": [["C to 2 Al and 1 Sc; C to 1 Al; N to 1 Al and 1 Sc", 0.0], ["C to 2 Al and 1 Sc; C to 1 Al and 1 Sc; N to 1 Al and 1 Sc", 0.06], ["C to 2 Al and 1 Sc; C to 1 Al and 1 Sc; N to 1 Al and 1 Sc", 0.14], ["C to 2 Al and 1 Sc; C to 2 Al; N to 1 Al and 1 Sc", 0.17], ["C to 2 Al and 1 Sc; C to 3 Al; N to 2 Al and 1 Sc", 0.5]], "structure_Å": "C1 0.00 0.00 1.07; C2 -0.47 -1.19 1.38; N3 -0.84 -2.40 1.38; Sc(s) 0.22 1.98 -0.04; Al(s) -1.55 -0.15 -0.31; Al(s) 1.77 -0.49 0.01; Sc(s) -2.54 -2.92 0.03; Al(s) 0.34 -3.18 -0.01"}, "run_times": ["a search for a fragment's poses with the learned potential PET-MAD (67 atoms): 251 s on 16 vCPUs (AMD EPYC).", "relaxations with a learned potential, and not DFT (67 atoms): 11 s on one shared H100.", "rev-vdW-DF2 relaxation of a slab, 6 runs (64 to 67 atoms): 17 to 97 s each on 16 vCPUs (AMD EPYC, Intel Xeon).", "rev-vdW-DF2 single point on a slab, with a search for lower electronic states, 4 runs (64 to 67 atoms): 12 to 394 s each on 16 vCPUs (AMD EPYC, Intel Xeon).", "r²SCAN+rVV10 single point on a slab, with a search for lower electronic states, 2 runs (64 to 67 atoms): 58 to 69 s each on 16 vCPUs (AMD EPYC).", "optB88-vdW single point on a slab, with a search for lower electronic states, 2 runs (64 to 67 atoms): 22 to 29 s each on 16 vCPUs (AMD EPYC).", "RPBE single point on a slab, with a search for lower electronic states, 2 runs (64 to 67 atoms): 19 to 25 s each on 16 vCPUs (AMD EPYC).", "rev-vdW-DF2 force constants of an adsorbate by finite differences in the DFT code (67 atoms): 178 s on 16 vCPUs (AMD EPYC)."]}